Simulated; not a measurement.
{"formula": "TlTeF5", "space_group": "Pnma", "property": "refractive index and optical absorption", "method": {"name": "r²SCAN+rVV10 by independent particles, moved to HSE06's gap, without excitons, local fields, phonons or spin–orbit coupling", "program": "dft", "known_error": "In our tests on 54 crystals with direct gaps over 1.2 eV, it missed the refractive index measured below the gap by 3% on average, while Abbe numbers were about a quarter too high, and absorption near the edge was often only half the measured."}, "notes": ["Local fields would lower the index and the absorption most for light polarised perpendicular to its layers. In our tests on four layered semiconductors, that index less the one within the layers was 0.2 to 0.6 too high, so a large birefringence may be half the real one, and a small one many times too small or of the wrong sign. If p, d or f levels of Tl and Te form a band edge, spin–orbit coupling mixes them, which can brighten a weak or forbidden transition, though not one that parity forbids, and can shrink the spread between polarisations.", "The onsets rest on HSE06's gap, which is too narrow in such halides, and leave out excitons, which lower a real edge and so take back part of that error. In our tests on five, that gap lay from 1.5 eV under the measured edge of absorption to 0.3 above it.", "In our tests on five halides of Tl or Pb, HSE06's gap with the coupling was 0.4 to 1.0 eV narrower than the measured one.", "Coordinates of k are in the reciprocal axes of the conventional cell.", "The remaining notes are on the crystal's structure and ground state.", "Without spin–orbit coupling, the gap in r²SCAN+rVV10 of a halide of Tl or Pb is typically about 10% too narrow.", "With spin–orbit coupling a gap in r²SCAN+rVV10 is usually too narrow, so it needn't be nearer the real one than the gap without."], "caution": "Some of these results are doubtful; see the notes after them.", "structure": {"cell": {"a": 16.563, "b": 6.104, "c": 4.615}, "sites": [["Tl", "4c", 0.0596, 0.25, 0.1858], ["Te", "4c", 0.3336, 0.25, 0.0358], ["F", "4c", 0.4262, 0.25, 0.7856], ["F", "8d", 0.0965, 0.5147, 0.7086], ["F", "8d", 0.1991, 0.5294, 0.2464]], "relaxed_in": "r²SCAN+rVV10", "starting_structure": "a measured one from the Crystallography Open Database"}, "values": {"refractive_index_at_long_wavelengths": 1.73, "electronic_permittivity": 2.99, "refractive_index_at_589_nm": 1.76, "refractive_index_at_589_nm_by_polarisation": {"along a": 1.73, "along b": 1.79, "along c": 1.74}, "birefringence_at_long_wavelengths": 0.055, "birefringence_at_589_nm": 0.058, "abbe_number": 37, "onset_of_direct_absorption_at_1_per_μm_eV": 6.14, "onset_above_band_gap_eV": 0.36, "onset_of_direct_absorption_at_10_per_μm_eV": 6.33, "direct_absorption_at_589_nm_per_μm": 0, "efficiency_of_an_ideal_solar_cell_0.5_μm_thick_by_direct_absorption_percent": 0.0}, "ground_state": {"method": "r²SCAN+rVV10", "program": "dft", "energy_above_hull_meV_per_atom": 0, "magnetic_order": "none"}, "notes_on_the_results": {"notes": ["Every transition is moved up by 0.81 eV, which makes the least direct gap 6.13 eV, as in HSE06. The band gap in HSE06 is 5.78 eV, and without phonons nothing is absorbed between the two.", "The transition across r²SCAN+rVV10's least direct gap, at a point near k = (0.16, 0, 0.38), is weak: its Kane energy 2|p|²/m is 0.17 eV, as a mean over polarisations (0.52 along a, 0.00 along b and 0.01 along c). The first transition at that point whose mean Kane energy is 1 eV or more lies 0.04 eV higher.", "Some polarisation reaches 1 per μm at 6.13 eV, and at 6.28 eV all of them do, a spread of 0.14 eV. By axis, it is first reached at 6.13 eV along a, 6.28 eV along b and 6.13 eV along c.", "Up to 13 eV, the mean ε₂, smoothed, has peaks of 5.3 at 7.1 eV, 3.8 at 8.9 eV, 4.2 at 9.7 eV and 2.1 at 11.4 eV.", "Spin–orbit coupling, which is left out, narrows the least direct gap by 0.14 eV, and may move the onsets by as much.", "The remaining notes are on the crystal's structure and ground state.", "Its volume ends 7% smaller than in the measured structure from which it began. The calculation leaves out thermal and zero-point expansion."]}, "run_times": {"this_property": ["HSE06 single point with band energies (28 atoms, 12 k-points, bands at 10 k-points): 60 s on 16 vCPUs (AMD EPYC).", "r²SCAN+rVV10 single point with independent-particle optics (28 atoms, 40 k-points, 95 empty bands): 17 min on 4 vCPUs (AMD EPYC).", "r²SCAN+rVV10 single point with independent-particle optics (28 atoms, 40 k-points, 1 k-point for the optics, 58 empty bands): 20 s on 16 vCPUs (AMD EPYC).", "Together these used 89 vCPU-minutes."]}}